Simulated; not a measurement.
{"formula": "CaH2P2O7", "space_group": "C2/c", "property": "point defect", "of": {"defect": "interstitial O"}, "method": {"name": "HSE06 supercell at one k-point, with the atoms held where r²SCAN left them after a search in PBEsol, and corrected for its size", "program": "VASP 6.6.1, with our DFT code for the band gap and the permittivities, and pydefect 0.10.1 for the correction"}, "notes": ["Charges from +2 to −2 were calculated, in a supercell of 96 atoms whose images lie 10.9 Å apart. There, at one mean-value k-point, away from Γ, VASP relaxed 16 defect structures with PBEsol, and then, with r²SCAN, the best at each charge that the defect held. A relaxation stops, often at its first step in the second functional, once it is predicted to gain under 4 meV more in the first or 8 meV in the second, and that gain is counted. One that runs out of steps may have up to 50 meV left. The size correction (after Kumagai and Oba) uses a static permittivity of 5.0 to 7.0 by axis.", "Each charge's spin was chosen at a k-point that splits degenerate levels, and in PBEsol unless another came close there, so a higher one may be the true one. Only its likeliest places were calculated, so a lower one may have been missed. Only the nearest neighbours are listed, so longer bonds may be left out.", "The remaining notes are on the crystal's structure and ground state.", "The gap in r²SCAN is typically 20 to 30% too narrow, by our tests."], "caution": "Some of these results are doubtful; see the notes after them.", "structure": {"cell": {"a": 7.355, "b": 8.094, "c": 9.81, "beta": 100.97}, "sites": [["Ca", "4a", 0, 0, 0], ["H", "8f", 0.2138, 0.293, 0.1509], ["P", "8f", 0.1643, 0.3849, 0.6907], ["O", "4e", 0, 0.5252, 0.25], ["O", "8f", 0.0918, 0.24, 0.6049], ["O", "8f", 0.1949, 0.1728, 0.174], ["O", "8f", 0.2433, 0.0206, 0.8755]], "relaxed_in": "r²SCAN", "starting_structure": "a calculated one from the Materials Project"}, "values": {"host_band_gap_eV": 7.7, "stable_charges": [2, 1, 0, -2], "further_charges_may_be_stable": true, "transition_levels": [{"charges": "+2/+1", "above_valence_band_eV": 0.51, "below_conduction_band_eV": 7.19}, {"charges": "+1/0", "above_valence_band_eV": 2.21, "below_conduction_band_eV": 5.49}, {"charges": "0/-2", "above_valence_band_eV": 3.09, "below_conduction_band_eV": 4.61}]}, "ground_state": {"method": "r²SCAN", "program": "our DFT code", "energy_above_hull_meV_per_atom": 0, "magnetic_order": "none"}, "notes_on_the_results": {"notes": ["VASP then ran HSE06 on five of the defect's structures and on the perfect cell, with the atoms held. Those are the states that were stable in r²SCAN or might become so, and the hybrid hasn't tested any other charge. The valence-band top is the perfect cell's highest level, moved by r²SCAN's step from its k-point to the true top, and the gap of 7.7 eV is HSE06's by our DFT code.", "As the Fermi level rises through the gap, the defect's charge goes from +2 to +1, then 0, then −2. (+2/+1) lies 0.51 eV above the valence-band top and 7.19 eV below the conduction-band bottom. (+1/0) lies 2.21 eV above the valence-band top and 5.49 eV below the conduction-band bottom. (0/−2) lies 3.09 eV above the valence-band top and 4.61 eV below the conduction-band bottom. It takes more than one electron at once, but there the charge −1 lies 0.01 eV higher, so near that a negative U isn't shown.", "Counting from the valence-band top, the study from r²SCAN's energies, in the same gap, has (+2/+1) at 0.45 eV; (+1/0) at 2.19 eV; (0/−1) at 2.89 eV; (−1/−2) at 3.08 eV.", "At a charge of −2, it has 1 P at 1.49 Å, and one H atom has moved 0.9 Å towards it. At a charge of 0, it has 1 O at 1.55 Å and 1 P at 1.76 Å. At a charge of +1, with one unpaired electron and 72% of the atoms' spin on one O, it has 1 O at 1.36 Å. At a charge of +2, it has 2 O at 1.44 to 1.48 Å.", "At a charge of +1, HSE06 leaves a force of 0.9 eV/Å, net of any in the perfect cell, on an atom, so that state might gain up to some tenths of an eV by relaxing.", "In the study in r²SCAN, the last hole at a charge of +2 is bound hardly more deeply, if at all, than one that traps itself in the perfect crystal, which gains 1.43 eV with its self-interaction avoided. So it may belong or pass to the host, and that charge may not be stable. HSE06 often makes so wide a gap too narrow, by a few tenths of an eV or, in the widest, by over 2 eV, so levels may lie further from one edge or both than is given, and one just inside the true gap may be missed."], "on_the_method": {"known_error": "This sort of defect wasn't checked systematically, but donors' levels deeper than 0.1 eV were 0.3 eV from measured ones on average, and anion vacancies' 0.5 eV."}}, "run_times": {"this_property": ["Our DFT code, r²SCAN single point (24 atoms, 30 k-points): 14 s on 4 vCPUs (AMD EPYC).", "Our DFT code, HSE06 single point with band energies (24 atoms, 18 k-points, bands at 1 k-point): 42 s on 16 vCPUs (AMD EPYC).", "Our DFT code, r²SCAN single point with band energies (24 atoms, 75 k-points, bands at 4 k-points): 4 s on 16 vCPUs (AMD EPYC).", "Our DFT code, r²SCAN DFPT Γ-point phonons, permittivity and Born charges with their ground state (24 atoms, 30 k-points, further k-points of its own for the field's response): 35 s on 16 vCPUs (AMD EPYC).", "pydefect, finite-size charge corrections, 19 runs: 2 to 3 s each on 4 vCPUs, summing to 42 s.", "Its runs, timed or not, include those on the perfect crystal, and the semilocal search for the defect's structures."]}}